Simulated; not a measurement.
{"formula": "Ba3Fe2SnO9", "space_group": "P-3m1", "property": "Mössbauer parameters", "of": {"nucleus": "119Sn"}, "method": {"name": "r²SCAN", "program": "dft", "known_error": "In our tests its isomer shifts missed 27 measured ones by 0.12 mm/s on average, and its splittings were typically a quarter off, and too large for tin(II)."}, "notes": ["The parameters are for atoms at rest. Velocities are for the γ ray of 23.87 keV. They are calculated without the U, on the structure and in the magnetic order that r²SCAN+U gave. The splitting has the sign of eQVzz, for the excited level's tabulated quadrupole moment Q of −132 mb (Stone, IAEA, INDC(NDS)-0833, 2021).", "The hyperfine field rests on the calculated magnetic order, leaves out its orbital and dipolar parts, and isn't given as a value. At Sb in Pd₂MnSb it was 15% too large (Phys. Rev. C 13, OSTI 7362589).", "The isomer shift is against CaSnO₃ or SnO₂, from the density at the nucleus by a straight line that is fitted to the measured shifts of 27 sites. How well it ranks similar crystals hasn't been tested.", "Spin–orbit coupling is left out, which can move the gradients at and beside Sn. In our tests it moved some heavy elements' by next to nothing, and Bi's in Bi₂Se₃ by over half.", "The gradients are those of the magnetic state, whose order, uneven filling of the orbitals or slight distortion can give a site a gradient or an asymmetry that the structure's symmetry forbids.", "The remaining notes are on the crystal's structure and ground state.", "r²SCAN+U can choose the wrong magnetic order, or give one to a crystal that really has none."], "caution": "The crystal's structure or ground state is in some doubt; see the notes after the results.", "structure": {"cell": {"a": 5.692, "c": 6.957}, "sites": [["Ba", "1a", 0, 0, 0], ["Ba", "2d", "1/3", "2/3", 0.3288], ["Fe", "2d", "1/3", "2/3", 0.8351], ["Sn", "1b", 0, 0, 0.5], ["O", "3e", 0.5, 0, 0], ["O", "6i", 0.1706, 0.8294, 0.6725]], "relaxed_in": "r²SCAN+U (U = 2.5 eV on Fe)", "starting_structure": "a calculated one from the Alexandria database"}, "values": {"sites": {"Sn": {"isomer_shift_mm_per_s": 0.19, "quadrupole_splitting_mm_per_s": 0.04, "Vzz_1e21_V_per_m2": -0.48, "asymmetry": 0, "Vzz_axis": "along c", "contact_hyperfine_field_T": null}}}, "ground_state": {"method": "r²SCAN+U", "program": "dft", "energy_above_hull_meV_per_atom": 51, "magnetic_order": "ferromagnetic"}, "notes_on_the_results": {"notes": ["At Sn the calculation gives a contact hyperfine field of +73.4 T, counted as positive along the crystal's net spin moment.", "By Löwdin's projections, Sn's valence shell holds 0.76 s and 1.51 p electrons, of which the p orbital along the axis of Vzz holds 0.50 electrons, and the two across it 0.50 each on average. These counts move charge from anions to cations, so they compare only between sites with like neighbours, and to about 0.03 electron. In our tests an imbalance of under 0.2 electron followed the gradient poorly. In a few test crystals an s electron was worth about +3.6 mm/s of shift, and a p electron −0.4.", "The remaining notes are on the crystal's structure and ground state.", "The electrons with a U may settle in several states, and this is the lowest that a search found in this cell.", "The ground state's Fermi level lies about 1.4 eV below a gap of about 0.4 eV, with 2 holes between them for every 15 atoms.", "The crystal comes out as a metal with its U, which suits insulators: a U favours moments, and an order of charges or orbitals that would open a gap can be missed."]}, "run_times": {"this_property": ["r²SCAN single point (15 atoms, 4×4×4 k-mesh, spin-polarised): 20 s on 4 vCPUs (AMD EPYC).", "r²SCAN single point, 2 runs (15 atoms, 525 k-points, spin-polarised): 25 to 37 s each on 16 vCPUs.", "r²SCAN single point with electric field gradients, 2 runs (15 atoms, spin-polarised): 23 s (525 k-points) and 46 s (972 k-points) on 16 vCPUs (AMD EPYC).", "Together these used 36 vCPU-minutes."]}}